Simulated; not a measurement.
{"formula": "LaNiCN", "space_group": "P4/nmm", "property": "optical response and colour of a metal", "method": {"name": "r²SCAN", "program": "dft", "known_error": "In our tests on 21 metals, its reflectance near 633 nm missed the measured one by 4 percentage points in the median, but by 19 to 28 in copper, TiN and AuAl₂, and in an earlier test by 38 in VN."}, "notes": ["The spectrum is that of independent particles, without local fields or spin–orbit coupling. The free electrons' damping isn't calculated, but taken as 0.1 eV. The transitions between bands are smeared by 0.1 eV, and their lifetimes, which would smooth peaks and dips, are left out.", "A reflectance is a flat surface's at normal incidence, and the colour is that of its mirror reflection in daylight. They and ε are means over polarisations. The film is free-standing and has that mean ε, and the sunlight is AM1.5G. The sphere is far smaller than the wavelength, and a value for a range is a mean over photon energy. The dip is the lowest clear local minimum from 390 to 750 nm, and its place is only rough.", "These are the figures of the magnetic order that is given, and can change much with that order. The plasma energy and colour can be far off if the moments are false. r²SCAN misplaces the f levels of La, so the transitions from or to them are unreliable.", "The lowest plasmon is taken as the first energy at which ε₁ rises through zero with an ε₂ under 2, or under 5 if that zero is sharp. The strongest peak of energy loss can lie far higher. Over 8 eV ε₁ often grazes zero, so the plasmon can be many eV wide, and another zero could have counted. Its energy hasn't been tested against measurement."], "caution": "The crystal's structure or ground state is in some doubt; see the notes after the results.", "structure": {"origin_choice": 2, "cell": {"a": 3.645, "c": 7.534}, "sites": [["La", "2c", 0.25, 0.25, 0.3191], ["Ni", "2a", 0.75, 0.25, 0], ["C", "2c", 0.25, 0.25, 0.8467], ["N", "2c", 0.25, 0.25, 0.6625]], "relaxed_in": "r²SCAN", "starting_structure": "a guess, made by putting other elements into a structure that a learned potential had relaxed, and scaling its cell"}, "values": {"unscreened_plasma_energy_of_free_electrons_eV": 3.71, "least_unscreened_plasma_energy_over_polarisations_eV": 1.81, "polarisation_of_plasmon_and_onset": "across c", "lowest_plasmon_eV": 13.7, "interband_onset_eV": null, "reflectance_percent": {"450 nm": 36, "550 nm": 31, "633 nm": 26, "650 nm": 25}, "permittivity_at_633_nm": {"ε1": 5.2, "ε2": 5.2}, "dip_in_reflectance": {"wavelength_nm": 680, "reflectance_percent": 25}, "interband_ε2": {"0.5 eV": 47, "0.75 eV": 24, "1 eV": 13, "1.25 eV": 9.5, "1.5 eV": 6.6, "2 eV": 5.2, "3 eV": 10, "5 eV": 5.3}, "colour_CIELAB": {"L*": 62, "a*": -3, "b*": -7, "C*": 8}, "sunlight_absorbed_by_an_opaque_piece_percent": 55, "daylight_through_a_10_nm_film_percent": 48, "width_of_hyperbolic_range_eV": 0.0, "absorption_of_a_small_sphere_in_water_um2_per_um3": {"400 to 700 nm": 14, "700 to 1350 nm": 15}, "mean_interband_ε2_from_800_to_2500_nm": 18}, "ground_state": {"method": "r²SCAN", "program": "dft", "energy_above_hull_meV_per_atom": 171, "magnetic_order": "antiferromagnetic"}, "notes_on_the_results": {"notes": ["The free electrons' plasma energy is 3.71 eV (4.4 across c and 1.8 along c). The plasmon is given for light polarised across c, where the crystal conducts best. That polarisation's ε₁ first rises through zero at 1.69 eV, but with an ε₂ of 4.8 that is too damped to count as a plasmon. With such a loss a zero counts only if its width is under a fifth of its energy, and this one's width is 0.51 eV. The lowest zero that is sharp, or has little loss, is the plasmon at 13.70 eV. By axis, the lowest plasmons are: none under 8 eV (a zero at 1.69 eV is too damped) across c and 4.56 eV (a zero at 0.17 eV is too damped) along c.", "Up to 8 eV, the mean ε₂ of the transitions between bands has local peaks of 46 at 0.5 eV and 11 at 2.9 eV. For light polarised across c, the ε₂ of the transitions between bands is already over 1 at 0.3 eV, the lowest energy that is looked at, so no onset is given. A clear window, in which it stays under 1 just above the plasmon, is looked for only where the plasmon lies under 5 eV.", "At 633 nm, depending on the polarisation, it reflects 24% across c and 30% along c, a contrast of 7 points by the unrounded values.", "Between 0.5 and 5 eV, a small sphere of it in water absorbs with its most prominent peak at 1.60 eV, where its cross-section for each volume is 24 μm² per μm³ and ε is −1.6 + 5.6i for the polarisation that absorbs most. By 5 eV that cross-section has risen further, to 43. The sphere's plasmon needs ε₁ near −3.5 and a small ε₂.", "From 2.95 eV to 4.55 eV, ε₁ is negative for one polarisation and positive for another, and that is the widest of several such stretches. But to count as hyperbolic it has to be larger in size than ε₂ in both, and no such range is 0.05 eV wide. Within that stretch it comes nearest at 4.44 eV, where ε is 2.9 + 6.3i across c and −1.2 + 4.9i along c.", "The remaining notes are on the crystal's structure and ground state.", "DFT often gives a metal weak moments that the real one lacks, so this one's may not be real."]}, "run_times": {"this_property": ["r²SCAN single point with independent-particle optics (16 atoms, 484 k-points, 242-point k-mesh for the optics, 210 bands, k·p interpolation between the k-points, spin-polarised): 99 s on 16 vCPUs (AMD EPYC)."]}}